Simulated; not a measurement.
{"formula": "Ag3CrO4F", "space_group": "P-43m", "property": "electronic permittivity and Born charges", "method": {"name": "HSE06 perturbation theory, with the ions held, on the structure from r²SCAN", "program": "dft", "known_error": "In our tests of HSE06 on 19 crystals without moments, the electronic permittivity was typically 2% from the measured one, and at worst 35% too low."}, "notes": ["The indices and the reflectance, at normal incidence, hold well below the gap and above the vibrations, and the polarisability is by Clausius and Mossotti's relation.", "Tensors have x along a and y in the plane of a and b, and a Born tensor is that of the atom at its site's listed position, with a row for each direction of the field.", "The structure's stability wasn't tested in HSE06.", "The remaining notes are on the crystal's structure and ground state.", "The gap in r²SCAN is typically 20 to 30% too narrow, by our tests."], "caution": "Some of these results are doubtful; see the notes after them.", "structure": {"cell": {"a": 5.033}, "sites": [["Ag", "3c", 0, 0.5, 0.5], ["Cr", "1a", 0, 0, 0], ["O", "4e", 0.1896, 0.1896, 0.1896], ["F", "1b", 0.5, 0.5, 0.5]], "relaxed_in": "r²SCAN", "starting_structure": "a calculated one, made by putting other elements into a structure from the Materials Project or the Crystallography Open Database and relaxing it with the learned potential PET-OMat"}, "values": {"electronic_permittivity": 4.57, "refractive_index": 2.14, "principal_refractive_indices": [2.138, 2.138, 2.138], "birefringence": 0.0, "reflectance_below_the_gap": 0.132, "electronic_polarisability_Å3_per_formula_unit": 16.5, "electronic_permittivity_tensor": [[4.57, 0, 0], [0, 4.57, 0], [0, 0, 4.57]], "born_charges_e": [{"site": "Ag", "mean": 1.33, "tensor": [[1.37, 0, 0], [0, 1.32, 0], [0, 0, 1.32]]}, {"site": "Cr", "mean": 4.19}, {"site": "O", "mean": -1.65, "tensor": [[-1.65, -1.0, -1.0], [-1.0, -1.65, -1.0], [-1.0, -1.0, -1.65]]}, {"site": "F", "mean": -1.6}]}, "ground_state": {"method": "r²SCAN", "program": "dft", "energy_above_hull_meV_per_atom": 12, "magnetic_order": "none"}, "notes_on_the_results": {"notes": ["Where the gap without exact exchange is narrow or closed, as it is here, HSE06's electronic permittivity can be far off."]}, "run_times": {"this_property": ["HSE06 single point (9 atoms, 32 k-points): 9 s on 16 vCPUs (AMD EPYC).", "HSE06 DFPT permittivity and Born charges with their ground state (9 atoms, 32 k-points, further k-points of its own for the field's response): 30 s on 16 vCPUs (AMD EPYC).", "Together these used 10 vCPU-minutes."]}}